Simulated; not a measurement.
{"formula": "Li2Be2O3", "space_group": "C2/c", "property": "relaxed structure and formation energy", "method": {"name": "r²SCAN", "program": "dft", "known_error": "On oxides and halides in our tests, it missed measured formation enthalpies by 0.07 eV per atom and volumes by 1% on average. Its competing phases and elements may have used any of our builds. Put on one zero, their energies agreed within 0.13 meV per atom in nine of ten, but about one magnetic run in fifty ended in another state."}, "notes": ["A learned potential took the relaxation's first steps, and DFT finished it. No distortion of lower symmetry was looked for, except any that an order of spins or orbitals brings, so the crystal may be unstable against one.", "The hull is built from a list of measured and predicted phases of these elements, in the same method. Most of those were relaxed by a learned potential and then loosely by DFT, which in a few left the potential's cell as it was.", "A label such as Li1 counts that element's sites, in the structure's order.", "The formation energy is relative to bcc Li, hcp Be and O₂ molecules.", "Our list of phases has no other structure of this formula, so none was compared.", "The gap in r²SCAN is typically 20 to 30% too narrow, by our tests."], "values": {"formation_energy_eV_per_atom": -2.549, "energy_above_hull_meV_per_atom": 9, "cohesive_energy_eV_per_atom": 5.3, "band_gap_eV": 7.46, "gap_is_direct": true, "least_direct_gap_eV": 7.46, "density_g_per_cm3": 2.62, "volume_Å3_per_atom": 7.24, "magnetic_order": "none", "dimensions_of_bonding": 3, "is_polar": false, "nearest_neighbours_Å": {"Be–O": 1.6, "Li–O": 1.91}, "neighbours": {"Li1 and Li2": "6 O at 2.03 to 2.13 Å [LiO₆ octahedron, angles 79 to 105°]", "Li3": "5 O (4 at 1.91 to 2.01 and 1 at 2.50 Å), 2 Li at 2.20 and 2.31 Å and 1 Be at 2.48 Å [1 more O at 2.88 Å]", "Be1 and Be2": "4 O at 1.60 to 1.69 Å [BeO₄ tetrahedron, angles 98 to 119°]", "O1": "2 Be at 1.60 and 1.63 Å (83° apart) and 4 Li at 1.91 to 2.10 Å", "O2": "3 Be (1 at 1.63, 1 at 1.64 and 1 at 1.69 Å) and 3 Li (1 at 1.93, 1 at 2.03 and 1 at 2.11 Å)", "O3": "3 Be (1 at 1.65, 1 at 1.67 and 1 at 1.69 Å) and 4 Li (3 at 2.06 to 2.13 and 1 at 2.50 Å)"}, "shortest_distances_of_other_pairs_Å": {"Be–Be": 2.13, "Li–Be": 2.34}, "lowest_mixture_of_other_formulas": [{"formula": "Li2BeO2", "space_group": "I-42d", "share_of_atoms": 0.714, "formation_energy_eV_per_atom": -2.39, "structure_is_from": "our own calculations"}, {"formula": "BeO", "space_group": "P6_3mc", "share_of_atoms": 0.286, "formation_energy_eV_per_atom": -2.978, "structure_is_from": "the Materials Project"}], "energy_above_that_mixture_meV_per_atom": 9}, "structure": {"cell": {"a": 10.525, "b": 9.002, "c": 4.77, "beta": 116.23}, "sites": [["Li", "4e", 0, 0.0758, 0.25], ["Li", "4e", 0, 0.7832, 0.25], ["Li", "8f", 0.0876, 0.4126, 0.6199], ["Be", "8f", 0.1809, 0.2366, 0.2586], ["Be", "8f", 0.209, 0.0752, 0.7959], ["O", "8f", 0.1227, 0.3851, 0.0564], ["O", "8f", 0.1459, 0.2173, 0.5574], ["O", "8f", 0.149, 0.0771, 0.0678]], "relaxed_in": "r²SCAN", "before_relaxation": {"source": "a calculated one from the Alexandria database", "space_group": "C2/c", "cell": {"a": 10.668, "b": 9.112, "c": 4.816, "beta": 116.12}, "sites": [["Li", "4e", 0, 0.0756, 0.25], ["Li", "4e", 0, 0.784, 0.25], ["Li", "8f", 0.0882, 0.4123, 0.6187], ["Be", "8f", 0.1815, 0.2362, 0.2591], ["Be", "8f", 0.2099, 0.0753, 0.796], ["O", "8f", 0.1229, 0.3841, 0.0582], ["O", "8f", 0.1467, 0.2164, 0.5574], ["O", "8f", 0.1508, 0.077, 0.0691]]}}, "notes_on_the_results": {"notes": ["Through its 6 O, Li1 shares edges with 5 Li and 6 Be, and corners with 6 Li (Li–O–Li 119 to 136°) and 6 Be. Through its 6 O, Li2 shares faces with 2 Li, edges with 3 Li and 4 Be, and corners with 4 Li (Li–O–Li 134°) and 8 Be. Through its 5 O, Li3 shares a face with 1 Li, edges with 2 Li and 3 Be, and corners with 7 Li (Li–O–Li 95 to 136°) and 6 Be. Through its 4 O, Be1 shares edges with 3 Li and 2 Be, and corners with 8 Li and 3 Be (Be–O–Be 112 to 121°). Through its 4 O, Be2 shares edges with 5 Li and 1 Be, and corners with 5 Li and 5 Be (Be–O–Be 109 to 121°).", "No moments survive from a start with parallel spins.", "The band gap is direct, at Γ."]}, "run_times": {"relaxation_and_ground_state": ["The learned potential PET-MAD, first guess at the structure, which DFT may not use (28 atoms): 9 s on 4 vCPUs (AMD EPYC).", "r²SCAN single point (28 atoms, 45 k-points, spin-polarised): 15 s on 4 vCPUs (Intel Xeon).", "r²SCAN single point (28 atoms, 180 k-points): 11 s on 16 vCPUs (Intel Xeon).", "r²SCAN relaxation (28 atoms, 45 k-points, 5 steps): 6 s on 16 vCPUs (Intel Xeon).", "r²SCAN single point with band energies (28 atoms, 45 k-points, bands at 105 k-points): 11 s on 16 vCPUs (Intel Xeon).", "r²SCAN single point with band energies (28 atoms, 45 k-points, bands at 5 k-points): 12 s on 4 vCPUs (Intel Xeon).", "Together these used 9.9 vCPU-minutes."]}}